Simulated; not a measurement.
{"formula": "Ba2BiOsO6", "space_group": "R-3", "property": "band gap and magnetic moments under pressure", "method": {"name": "r²SCAN, from cells of slightly less and more volume with the shape and atoms relaxed, at 0 K", "program": "dft", "known_error": "In our tests of r²SCAN on nine mostly stiff crystals without moments, the gap's dE/d ln V was on average 1.0 eV from the measured one and its dE/dP 7 meV per GPa, though a soft crystal's error per GPa can be many times that, and those tests say nothing of a magnet's slopes."}, "notes": ["The slopes leave out spin–orbit coupling, which can change them.", "The remaining notes are on the crystal's structure and ground state.", "With spin–orbit coupling a gap in r²SCAN is usually too narrow, so it needn't be nearer the real one than the gap without.", "The magnetic orders were compared without spin–orbit coupling, which is strong on Os, and can change which is lowest.", "r²SCAN can choose the wrong magnetic order, or give one to a crystal that really has none."], "caution": "Some of these results are doubtful; see the notes after them.", "structure": {"cell": {"a": 6.042, "c": 14.605}, "sites": [["Ba", "6c", 0, 0, 0.2511], ["Bi", "3a", 0, 0, 0], ["Os", "3b", 0, 0, 0.5], ["O", "18f", 0.0287, 0.4715, 0.2443]], "relaxed_in": "r²SCAN", "starting_structure": "a calculated one, made by putting other elements into a structure from the Materials Project or the Crystallography Open Database and relaxing it with the learned potential PET-OMat"}, "values": {"gap_slope_with_pressure_meV_per_GPa": null, "gap_slope_with_log_volume_eV": null, "least_direct_gap_slope_with_log_volume_eV": null, "log_moment_slope_with_log_volume": null, "hydrostatic_bulk_modulus_GPa": null}, "ground_state": {"method": "r²SCAN", "program": "dft", "energy_above_hull_meV_per_atom": 0, "band_gap_eV": 1.15, "band_gap_with_spin_orbit_eV": 0.76, "magnetic_order": "antiferromagnetic"}, "notes_on_the_results": {"notes": ["Under pressure the cell shears or folds, by up to 45.8%, so no slope is given.", "Its elastic constants didn't settle whether the structure is mechanically stable, and these results are for it with its symmetry kept.", "The remaining notes are on the crystal's structure and ground state.", "Without a U, the gap in r²SCAN of a compound with moments on an open d shell can be several times too narrow."]}, "run_times": {"this_property": ["r²SCAN relaxation in a fixed cell, 9 runs (20 atoms, 120 k-points, spin-polarised): from 90 s (4 steps) to 8.3 min (7 steps) on 16 vCPUs (Intel Xeon), summing to 25 min."]}}